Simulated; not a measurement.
{"formula": "NaBrO2·3H2O", "space_group": "P-1", "property": "spin–orbit splittings at the band edges", "method": {"name": "r²SCAN with spin–orbit coupling", "program": "dft", "known_error": "In our tests on 11 semiconductors with no atom heavier than tellurium, r²SCAN's split-off energies were typically 5% under the measured ones (in Carrier and Wei, arXiv:cond-mat/0403409), while its gaps are usually too narrow, and its spin splittings have had only one test against measurement (Sakano et al., arXiv:1205.3005)."}, "notes": ["The bands, and so the gap, were made self-consistent with spin–orbit coupling, with no atom moved.", "The crystal has an inversion, which with time reversal keeps every level twofold, so no band's spins are split.", "Coordinates of k are in the reciprocal axes of the conventional cell.", "The remaining notes are on the crystal's structure and ground state.", "The gap in r²SCAN+rVV10 is typically 20 to 30% too narrow, by our tests."], "values": {"r²SCAN_gap_without_the_coupling_eV": 2.63, "r²SCAN_gap_with_the_coupling_eV": 2.63, "valence_top_at": "zone-boundary point k = (0, 0.5, 0)", "conduction_bottom_at": "zone-boundary point k = (0.5, 0, −0.5)", "valence_spin_splitting_meV": 0, "valence_spin_splitting_coefficient_α_eV_Å": 0, "conduction_spin_splitting_meV": 0, "conduction_spin_splitting_coefficient_α_eV_Å": 0}, "structure": {"cell": {"a": 5.262, "b": 6.392, "c": 8.77, "alpha": 72.18, "beta": 86.57, "gamma": 69.93}, "sites": [["Na", "2i", 0.2313, 0.0455, 0.0993], ["H", "2i", 0.0929, 0.9233, 0.6491], ["H", "2i", 0.1197, 0.8264, 0.4326], ["H", "2i", 0.2009, 0.1712, 0.7613], ["H", "2i", 0.2412, 0.5947, 0.0635], ["H", "2i", 0.3036, 0.3721, 0.7611], ["H", "2i", 0.3646, 0.7283, 0.9167], ["Br", "2i", 0.3728, 0.3376, 0.3804], ["O", "2i", 0.0097, 0.9259, 0.3336], ["O", "2i", 0.2181, 0.7523, 0.99], ["O", "2i", 0.3005, 0.6521, 0.6168], ["O", "2i", 0.3184, 0.2116, 0.8216], ["O", "2i", 0.3235, 0.3185, 0.1934]], "relaxed_in": "r²SCAN+rVV10", "starting_structure": "a calculated one from the Materials Project"}, "ground_state": {"method": "r²SCAN+rVV10", "program": "dft", "energy_above_hull_meV_per_atom": 70, "magnetic_order": "none"}, "notes_on_the_results": {"notes": ["Without the coupling, neither edge is a threefold level that lies clear of the other bands, so no split-off energy is given."]}, "run_times": {"this_property": ["r²SCAN single point, 2 runs (26 atoms): 5 s (48 k-points) and 11 s (160 k-points) on 16 vCPUs (AMD EPYC).", "r²SCAN single point with band energies, 3 runs (26 atoms, 48 k-points): from 8 s (bands at 44 k-points) to 13 s (bands at 155 k-points) on 16 vCPUs (AMD EPYC), summing to 29 s.", "r²SCAN+SOC single point with band energies (26 atoms, 48 k-points, with a search for the band edges over many further k-points): 18 s on 16 vCPUs (AMD EPYC).", "Together these used 17 vCPU-minutes."]}}